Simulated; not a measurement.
{"formula": "Ca2Ni3Ga", "space_group": "P6_3/mmc", "property": "optical response and colour of a metal", "method": {"name": "r²SCAN", "program": "dft", "known_error": "In our tests on 21 metals, its reflectance near 633 nm missed the measured one by 4 percentage points in the median, but by 19 to 28 in copper, TiN and AuAl₂, and in an earlier test by 38 in VN."}, "notes": ["The spectrum is that of independent particles, without local fields or spin–orbit coupling. The free electrons' damping isn't calculated, but taken as 0.1 eV. The transitions between bands are smeared by 0.1 eV, and their lifetimes, which would smooth peaks and dips, are left out.", "A reflectance is a flat surface's at normal incidence, and the colour is that of its mirror reflection in daylight. They and ε are means over polarisations. The film is free-standing and has that mean ε, and the sunlight is AM1.5G. The sphere is far smaller than the wavelength, and a value for a range is a mean over photon energy.", "The lowest plasmon is taken as the first energy at which ε₁ rises through zero with an ε₂ under 2, or under 5 if that zero is sharp. The strongest peak of energy loss can lie far higher. Over 8 eV ε₁ often grazes zero, so the plasmon can be many eV wide, and another zero could have counted. Its energy hasn't been tested against measurement."], "structure": {"cell": {"a": 5.239, "c": 8.11}, "sites": [["Ca", "4f", "1/3", "2/3", 0.0642], ["Ni", "6h", 0.8326, 0.6652, 0.25], ["Ga", "2a", 0, 0, 0]], "relaxed_in": "r²SCAN", "starting_structure": "a calculated one from the Alexandria database"}, "values": {"unscreened_plasma_energy_of_free_electrons_eV": 3.62, "least_unscreened_plasma_energy_over_polarisations_eV": 2.64, "polarisation_of_plasmon_and_onset": "along c", "lowest_plasmon_eV": 11.53, "interband_onset_eV": null, "reflectance_percent": {"450 nm": 51, "550 nm": 54, "633 nm": 63, "650 nm": 64}, "permittivity_at_633_nm": {"ε1": -8.9, "ε2": 16}, "interband_ε2": {"0.5 eV": 69, "0.75 eV": 52, "1 eV": 40, "1.25 eV": 30, "1.5 eV": 23, "2 eV": 15, "3 eV": 10, "5 eV": 4.7}, "plasmonic_quality_−ε1/ε2_at_633_nm": 0.55, "colour_CIELAB": {"L*": 79, "a*": 6, "b*": 4, "C*": 7}, "sunlight_absorbed_by_an_opaque_piece_percent": 38, "daylight_through_a_10_nm_film_percent": 33, "width_of_hyperbolic_range_eV": 0.0, "absorption_of_a_small_sphere_in_water_um2_per_um3": {"400 to 700 nm": 21, "700 to 1350 nm": 5.2}, "mean_interband_ε2_from_800_to_2500_nm": 40}, "ground_state": {"method": "r²SCAN", "program": "dft", "energy_above_hull_meV_per_atom": 46, "magnetic_order": "none"}, "notes_on_the_results": {"notes": ["The free electrons' plasma energy is 3.62 eV (2.6 across c and 5.0 along c). The plasmon is given for light polarised along c, where the crystal conducts best. That polarisation's ε₁ first rises through zero at 1.40 eV, but with an ε₂ of 21 that is too damped to count as a plasmon. The lowest zero that is sharp, or has little loss, is the plasmon at 11.53 eV.", "For light polarised along c, the ε₂ of the transitions between bands is already over 1 at 0.3 eV, the lowest energy that is looked at, so no onset is given. A clear window, in which it stays under 1 just above the plasmon, is looked for only where the plasmon lies under 5 eV.", "At 633 nm, depending on the polarisation, it reflects 61% across c and 67% along c, a contrast of 5 points by the unrounded values.", "The absorption of a small sphere of it in water has no strong, clear peak between 0.5 and 5 eV, but rises to 101 μm² per μm³ by 5 eV. The sphere's plasmon needs ε₁ near −3.5 and a small ε₂.", "From 6.37 eV to 7.54 eV, ε₁ is negative for one polarisation and positive for another, and that is the widest of several such stretches. But to count as hyperbolic it has to be larger in size than ε₂ in both, and no such range is 0.05 eV wide. Within that stretch it comes nearest at 7.06 eV, where ε is 0.70 + 3.5i across c and −0.76 + 3.7i along c."]}, "run_times": {"this_property": ["r²SCAN single point with independent-particle optics (12 atoms, 486 k-points, 197 bands, k·p interpolation between the k-points): 3.5 min on 4 vCPUs (Intel Xeon)."]}}